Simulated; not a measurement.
{"conductor": "Rh (fcc)", "boundary": "Σ73 (830)[001] symmetric tilt boundary", "disorientation_deg": 41.1, "series": ["The resistance of grain boundaries in Rh (fcc): symmetric tilt about [001]", "The resistance of the Σ73 (830)[001] symmetric tilt boundary in cubic conductors"], "method": "Landauer transmission at zero bias between two semi-infinite perfect crystals, from plane-wave PAW DFT in our DFT code, in r²SCAN, PBEsol and LAK (the meta-GGA of Lebeda, Aschebrock and Kümmel), all on one structure. The junction's potential comes from a slab of 220 atoms, with about 15 Å or more of each crystal, k-points that span 38 Å or more, a Gaussian smearing of 0.1 eV and no search for lower electronic states. Each crystal's potential comes from a bulk run of its own. The plane waves fade out smoothly around 450 eV in r²SCAN, 360 eV in PBEsol and 570 eV in LAK. The conductance per area, G, is averaged over the electrons' energies at 300 K, with the atoms at rest, and is summed over 256 inequivalent k-points in r²SCAN, which the program refined. With G₁ and G₂ the perfect crystals' ballistic conductances, the specific resistance is 1/G − (1/G₁ + 1/G₂)/2, a formula that takes the arriving electrons' directions to be randomised. 1 fΩ m² is 10⁻¹⁵ Ω m². In r²SCAN, PBEsol and LAK we left out the program's second self-consistent run, at 300 K and on refined k-points.", "structure_found_by": "The clean boundary is flat, ordered and at 0 K. 1,297 trials on interatomic potentials, ranked by the learned potential PET-MAD, proposed its forms. r²SCAN relaxed the best in a periodic bicrystal, whose boundaries are about 14 Å apart, and this is the lowest that ended soundly, or the simplest that ties with it. It was then set between two perfect crystals at r²SCAN's lattice, which were held at the offset of that bicrystal's grains, and r²SCAN relaxed the 19 Å between them again, in a slab with about 7 Å or more of each.", "tests": "On 15 ordered grain boundaries in 11 conductors, 25 Å of each crystal in the slab changed the resistance by at most 0.5%. Relaxing a region about 10 Å thicker around each of those boundaries changed its resistance by at most 2%. As a second code, SIESTA with TBtrans repeated 200 of our smaller ordered boundaries in PBEsol, on the same structures and by the same formula. Of those, 95 had a guest, and 183 were drawn at random. It gave no result on 2 more. Our DFT code's whole resistance differed from SIESTA's by a median 1.3%, and by at most 20%.", "lab_check": "This method missed its lab check. As a share of what measured polycrystals show for each boundary crossed, which is itself uncertain by up to twofold, the median resistance of clean coincidence boundaries was about 90% in Al, 20% in Cu and 20% in Ni. Against less certain measurements it was about 50% in Au and 80% in Mo. Aluminium's coherent twin resisted 9 times as much as in its one measurement, in each of two programs. Earlier studies by this method missed too, as real boundaries in bulk metals resisted more than the calculated ones.", "doubts": ["Some of these results are doubtful; see the notes after them."], "results": {"r²SCAN": {"specific_resistance_fOhm_m2": 0.496, "conductance_per_fOhm_m2": 1.086, "perfect_crystal's_ballistic_conductance_per_fOhm_m2": 2.36, "percent_of_channels_reflected": 53.9, "program's_estimate_of_the_k_sum's_error_in_the_conductance_percent": 0.8}, "PBEsol": {"specific_resistance_fOhm_m2": 0.51, "conductance_per_fOhm_m2": 1.067, "perfect_crystal's_ballistic_conductance_per_fOhm_m2": 2.34, "percent_of_channels_reflected": 54.5, "program's_estimate_of_the_k_sum's_error_in_the_conductance_percent": 0.8}, "LAK": {"specific_resistance_fOhm_m2": 0.477, "conductance_per_fOhm_m2": 1.115, "perfect_crystal's_ballistic_conductance_per_fOhm_m2": 2.38, "percent_of_channels_reflected": 53.2, "program's_estimate_of_the_k_sum's_error_in_the_conductance_percent": 0.9}}, "range_across_methods_as_percent_of_their_mean": 6.8, "resistivity_that_one_such_boundary_across_a_line_every_10_nm_would_add_uOhm_cm": {"r²SCAN": 4.96, "PBEsol": 5.1, "LAK": 4.77}, "copper_calculated_likewise": {"boundary": "Σ73 (830)[001] symmetric tilt boundary", "specific_resistance_fOhm_m2": {"r²SCAN": 0.154, "PBEsol": 0.152, "LAK": 0.158}, "this_boundary's_over_that": {"r²SCAN": 3.2, "PBEsol": 3.4, "LAK": 3.0}}, "the_boundary": {"about": "In r²SCAN, for the clean boundary in the periodic bicrystal. A bond joins atoms within 3.24 Å. An atom is disturbed if its neighbours lie, as a root mean square, over a tenth of the shortest bond from their places in either grain.", "lattice_constants_A": [3.801, 3.801, 3.801], "energy_J_m2": 1.603, "excess_volume_A3_per_A2": 0.37, "repeat's_area_A2": 61.7, "the_boundary's_plane_is": "no mirror or glide plane", "disturbed_atoms_per_nm2": 34.0, "net_bonds_missing_per_nm2": 24.3, "shortest_distances_A": {"bicrystal": {"Rh–Rh": 2.33}, "bulk": {"Rh–Rh": 2.69}}}, "its_electrons": {"method": "r²SCAN", "percent_reflected_at_0.15_eV_below_the_Fermi_level_at_it_and_0.15_eV_above": [55, 54, 53], "least_and_most_Bader_charge_e": {"between_the_crystals": {"Rh": [-0.04, 0.03]}, "in_the_lower_crystal": {"Rh": 0.0}}}, "structure": {"repeat_in_the_plane_A": [[3.8006, 0.0, 0.0], [-1.9003, 16.2363, 0.0]], "lower_crystal": {"fills_the_heights_below_A": 3.886, "vectors_A": [[-3.8006, 0.0, 0.0], [-1.9003, -16.2363, 0.0], [0.0, -6.0052, 0.2224]], "atoms_A": [["Rh", 1.9, 11.725, 6.889]]}, "atoms_between_A": [["Rh", 0.0, 8.623, 3.999], ["Rh", 0.0, 2.609, 4.208], ["Rh", 1.9, 12.833, 4.457], ["Rh", 1.9, 6.843, 4.665], ["Rh", 1.9, 0.817, 4.889], ["Rh", 0.0, 11.058, 5.123], ["Rh", 0.0, 5.064, 5.319], ["Rh", 1.9, 15.274, 5.555], ["Rh", 1.9, 9.287, 5.791], ["Rh", 1.9, 3.282, 5.975], ["Rh", 0.0, 13.491, 6.238], ["Rh", 0.0, 7.511, 6.449], ["Rh", 0.0, 1.489, 6.638], ["Rh", 1.9, 11.72, 6.906], ["Rh", 1.9, 5.743, 7.086], ["Rh", 0.0, 15.933, 7.338], ["Rh", 0.0, 9.947, 7.588], ["Rh", 0.0, 3.949, 7.741], ["Rh", 1.9, 14.146, 8.012], ["Rh", 1.9, 8.182, 8.256], ["Rh", 1.9, 2.167, 8.407], ["Rh", 0.0, 12.379, 8.711], ["Rh", 0.0, 6.406, 8.882], ["Rh", 0.0, 0.368, 9.076], ["Rh", 1.9, 10.626, 9.376], ["Rh", 1.9, 4.643, 9.483], ["Rh", 0.0, 14.808, 9.781], ["Rh", 0.0, 8.846, 10.044], ["Rh", 0.0, 2.849, 10.154], ["Rh", 1.9, 13.039, 10.526], ["Rh", 1.9, 7.073, 10.705], ["Rh", 1.9, 1.075, 10.81], ["Rh", 0.0, 11.273, 11.229], ["Rh", 0.0, 5.291, 11.32], ["Rh", 1.9, 15.488, 11.515], ["Rh", 1.9, 9.506, 11.783], ["Rh", 1.9, 3.518, 11.821], ["Rh", 0.0, 13.67, 12.346], ["Rh", 0.0, 7.733, 12.569], ["Rh", 0.0, 1.793, 12.666], ["Rh", 1.9, 11.868, 12.982], ["Rh", 1.9, 5.841, 12.992], ["Rh", 0.0, 16.133, 13.045], ["Rh", 1.9, 14.672, 14.126], ["Rh", 1.9, 2.883, 14.159], ["Rh", 1.9, 8.837, 14.167], ["Rh", 0.0, 4.754, 14.55], ["Rh", 0.0, 10.733, 14.638], ["Rh", 1.9, 0.533, 15.279], ["Rh", 1.9, 6.505, 15.353], ["Rh", 1.9, 12.478, 15.457], ["Rh", 0.0, 2.277, 15.791], ["Rh", 0.0, 8.29, 15.869], ["Rh", 0.0, 14.261, 16.053], ["Rh", 1.9, 4.076, 16.417], ["Rh", 1.9, 10.056, 16.499], ["Rh", 1.9, 16.06, 16.858], ["Rh", 0.0, 5.869, 17.06], ["Rh", 0.0, 11.831, 17.191], ["Rh", 1.9, 1.641, 17.603], ["Rh", 1.9, 7.644, 17.722], ["Rh", 1.9, 13.62, 17.888], ["Rh", 0.0, 3.41, 18.211], ["Rh", 0.0, 9.403, 18.339], ["Rh", 0.0, 15.381, 18.584], ["Rh", 1.9, 5.195, 18.834], ["Rh", 1.9, 11.178, 18.981], ["Rh", 0.0, 0.94, 19.31], ["Rh", 0.0, 6.969, 19.493], ["Rh", 0.0, 12.946, 19.667], ["Rh", 1.9, 2.75, 19.989], ["Rh", 1.9, 8.751, 20.148], ["Rh", 1.9, 14.72, 20.379], ["Rh", 0.0, 4.522, 20.626], ["Rh", 0.0, 10.513, 20.795], ["Rh", 1.9, 0.266, 21.045], ["Rh", 1.9, 6.305, 21.276], ["Rh", 1.9, 12.287, 21.465], ["Rh", 0.0, 2.06, 21.728], ["Rh", 0.0, 8.081, 21.931], ["Rh", 0.0, 14.061, 22.146], ["Rh", 1.9, 3.851, 22.395], ["Rh", 1.9, 9.853, 22.588], ["Rh", 1.9, 15.843, 22.817], ["Rh", 0.0, 5.635, 23.055], ["Rh", 0.0, 11.63, 23.261]], "upper_crystal": {"fills_the_heights_above_A": 23.38, "vectors_A": [[3.8006, 0.0, 0.0], [1.9003, 16.2363, 0.0], [0.0, 6.0052, 0.2224]], "atoms_A": [["Rh", 0.0, 4.511, 20.599]]}}, "notes_on_the_results": {"doubts": ["In the transmission's longer slab r²SCAN leaves a force of 0.11 eV/Å on a relaxed atom."]}, "run_times": ["r²SCAN relaxation between two leads, in our DFT code (148 atoms): 19 s on one H100.", "r²SCAN transmission in our DFT code (220 atoms): 369 s on one H100.", "PBEsol transmission in our DFT code (220 atoms): 426 s on one H100.", "LAK transmission in our DFT code (220 atoms): 397 s on one H100."]}